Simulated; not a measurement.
{"formula": "TaF5", "space_group": "Cc", "property": "relaxed structure and formation energy", "method": {"name": "r²SCAN+rVV10", "program": "dft", "known_error": "On crystals of molecules or chains in our tests, it missed measured formation enthalpies by 0.07 eV per atom and volumes by 3% on average; but in 131 F-rich crystals, r²SCAN+rVV10, mostly without a U, made every volume smaller than the measured one, by 6% on average. Its competing phases and elements may have used any of our builds. Put on one zero, their energies agreed within 0.13 meV per atom in nine of ten, but about one magnetic run in fifty ended in another state."}, "notes": ["The values with spin–orbit coupling rest on a further run, with no atom moved. All the others leave it out.", "The hull is built from a list of measured and predicted phases of these elements, in the same method. Most of those were relaxed by a learned potential and then loosely by DFT, which in a few left the potential's cell as it was.", "In our tests the cohesive energies of 22 transition metals missed by 0.4 eV per atom on average, and a compound carries its elements' errors in proportion.", "A label such as F1 counts that element's sites, in the structure's order.", "The formation energy is relative to bcc Ta and F₂ molecules.", "The gap of a halide in r²SCAN+rVV10 is typically 25 to 35% too narrow, by our tests.", "With spin–orbit coupling a gap in r²SCAN+rVV10 is usually too narrow, so it needn't be nearer the real one than the gap without."], "caution": "Some of these results are doubtful; see the notes after them.", "values": {"formation_energy_eV_per_atom": -3.418, "energy_above_hull_meV_per_atom": 69, "cohesive_energy_eV_per_atom": 5.55, "band_gap_eV": 6.39, "gap_is_direct": true, "least_direct_gap_eV": 6.39, "density_g_per_cm3": 5.81, "volume_Å3_per_atom": 13.14, "magnetic_order": "none", "formation_energy_with_spin_orbit_eV_per_atom": -3.416, "band_gap_with_spin_orbit_eV": 6.19, "least_direct_gap_with_spin_orbit_eV": 6.21, "dimensions_of_bonding": 1, "is_polar": true, "nearest_neighbours_Å": {"Ta–F": 1.86}, "neighbours": {"Ta": "6 F (5 at 1.86 to 1.90 and 1 at 2.26 Å) [TaF₆ octahedron, uneven bonds, angles 77 to 106°]", "F1": "2 Ta at 1.90 and 2.26 Å (137° apart)", "F2": "1 Ta at 1.87 Å", "F3": "1 Ta at 1.87 Å", "F4": "1 Ta at 1.86 Å", "F5": "1 Ta at 1.87 Å"}, "shortest_distances_of_other_pairs_Å": {"Ta–Ta": 3.88}, "lowest_mixture_of_other_formulas": [{"formula": "TaF4", "space_group": "P2_1/c", "share_of_atoms": 0.833, "formation_energy_eV_per_atom": -3.222, "structure_is_by_analogy": true}, {"formula": "F2", "space_group": "Cmce", "share_of_atoms": 0.167, "formation_energy_eV_per_atom": -0.092, "structure_is_from": "the Materials Project"}], "energy_above_that_mixture_meV_per_atom": -718}, "measured": ["Measured on TaF5 (C2/m): density 4.981 g/cm³.", "Measured on TaF5 (C2/m): density 5.2 g/cm³.", "Measured on TaF5 (monoclinic, C2/m): density 5.19 g/cm³ (single crystal).", "Measured on TaF5 (C2/m): formation enthalpy -1903.7 kJ/mol (298 K).", "Measured on TaF5 (C2/m): formation enthalpy -1904 kJ/mol (298 K, fluorine bomb calorimetry).", "Measured on TaF5 (C2/m): formation enthalpy -1902 kJ/mol (298 K).", "Measured on TaF5 (C2/m): volume 14.23 Å³/atom (diffraction)."], "structure": {"cell": {"a": 9.406, "b": 4.786, "c": 7.748, "beta": 115.29}, "sites": [["Ta", "4a", 0, 0.024, 0], ["F", "4a", 0.0014, 0.1592, 0.7701], ["F", "4a", 0.0913, 0.3229, 0.5018], ["F", "4a", 0.1956, 0.1468, 0.1812], ["F", "4a", 0.3065, 0.3434, 0.9019], ["F", "4a", 0.4084, 0.1946, 0.5854]], "relaxed_in": "r²SCAN+rVV10", "before_relaxation": {"source": "a calculated one from the Alexandria database", "space_group": "Cc", "cell": {"a": 9.368, "b": 5.862, "c": 8.135, "beta": 115.8}, "sites": [["Ta", "4a", 0, 0.0105, 0], ["F", "4a", 0.0003, 0.0903, 0.7702], ["F", "4a", 0.0791, 0.2882, 0.5197], ["F", "4a", 0.2059, 0.1091, 0.1611], ["F", "4a", 0.2937, 0.3879, 0.9095], ["F", "4a", 0.4214, 0.2199, 0.5575]]}}, "notes_on_the_results": {"notes": ["DFT reaches this structure both by itself and after a learned potential has taken the relaxation's first steps. No distortion of lower symmetry was looked for, except any that an order of spins or orbitals brings, so the crystal may be unstable against one.", "The crystal's relaxation moved far from the starting structure.", "Through its 6 F, Ta shares corners with 2 Ta (Ta–F–Ta 137°).", "The strongest bonds, judged by their lengths, form chains, and the shortest contact between those is F–F at 2.74 Å.", "The crystal lies 69 meV per atom above another structure of this formula, a measured one (COD 1528377) in space group C2/m. That structure has a formation energy of −3.488 eV per atom and 13.2 Å³ per atom, and is listed with 24 atoms in its primitive cell. On its own mesh of k-points, that structure's gap is 6.3 eV in r²SCAN+rVV10.", "No moments survive from a start with parallel spins.", "The band gap is direct, at the zone-boundary point k = (0.5, 0.5, 0). The conduction bands are as low at a point near k = (0, 0.26, 0), to within 0.01 eV. Here k is in the reciprocal axes of the conventional cell."]}, "run_times": {"relaxation_and_ground_state": ["The learned potential PET-MAD, first guess at the structure, which DFT may not use (12 atoms): 14 s on 4 vCPUs (AMD EPYC).", "r²SCAN+rVV10 single point, 3 runs (12 atoms): from 5 s (48 k-points) to 23 s (60 k-points, spin-polarised) on 4 vCPUs, summing to 46 s.", "r²SCAN+rVV10 relaxation, 4 runs (12 atoms): from 7 s (48 k-points, 5 steps) to 27 s (60 k-points, 9 steps) on 16 vCPUs, summing to 57 s.", "r²SCAN+rVV10 single point with band energies, 2 runs (12 atoms, 60 k-points): 8 s (bands at 81 k-points) and 11 s (bands at 136 k-points) on 16 vCPUs (Intel Xeon).", "r²SCAN+rVV10 single point with band energies (12 atoms, 60 k-points, bands at 17 k-points): 7 s on 4 vCPUs (AMD EPYC).", "r²SCAN+rVV10+SOC single point with band energies, 2 runs (12 atoms, 48 k-points): 11 s (bands at 12 k-points) and 14 s (with a search for the band edges over many further k-points) on 16 vCPUs (Intel Xeon).", "Together these used 31 vCPU-minutes."]}}